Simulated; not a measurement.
{"formula": "CrO3", "space_group": "Ama2", "property": "point defect", "of": {"defect": "interstitial Cr"}, "method": {"name": "r²SCAN+rVV10 supercell at one k-point, searched from several starting structures in PBEsol, corrected for its size, and set against HSE06's band edges", "program": "VASP 6.6.1, with our DFT code for the band edges and the permittivity, and pydefect 0.10.1 for the correction"}, "notes": ["Charges from +6 to −2 were calculated, in a supercell of 64 atoms whose images lie 10.0 Å apart. There, at one mean-value k-point, away from Γ, VASP relaxed 43 defect structures with PBEsol, and then, with r²SCAN+rVV10, the best at each charge that the defect held. A relaxation stops, often at its first step in the second functional, once it is predicted to gain under 4 meV more in the first or 8 meV in the second, and that gain is counted. One that runs out of steps may have up to 50 meV left. The size correction (after Kumagai and Oba) uses a static permittivity of 3.9 to 11.0 by axis.", "Only its likeliest places were calculated, so a lower one may have been missed. Only the nearest neighbours are listed, so longer bonds may be left out.", "The remaining notes are on the crystal's structure and ground state.", "The gap in r²SCAN+rVV10 is typically 20 to 30% too narrow, by our tests."], "caution": "Some of these results are doubtful; see the notes after them.", "values": {"stable_charges": null, "transition_levels": null, "formation_energy_with_fermi_level_at_valence_band_top_eV": null, "formation_energy_with_fermi_level_in_mid_gap_eV": null}, "structure": {"cell": {"a": 5.684, "b": 8.253, "c": 4.683}, "sites": [["Cr", "4b", 0.25, 0.1033, 0], ["O", "4a", 0, 0, 0.1158], ["O", "4b", 0.25, 0.1192, 0.6679], ["O", "4b", 0.25, 0.2778, 0.1313]], "relaxed_in": "r²SCAN+rVV10", "starting_structure": "a calculated one from the Materials Project"}, "ground_state": {"method": "r²SCAN+rVV10", "program": "our DFT code", "energy_above_hull_meV_per_atom": 43, "magnetic_order": "none"}, "notes_on_the_results": {"notes": ["The band edges are HSE06's, by our DFT code, 3.4 eV apart. Aligned by the mean electrostatic potential, HSE06's valence-band top lies 0.73 eV below r²SCAN+rVV10's, and its conduction-band bottom 0.46 eV above r²SCAN+rVV10's, whose gap is 2.22 eV with the supercell's settings. Unless it is said below, a deep level stays put while those edges move, so its depth changes by that edge's shift.", "The defect's levels aren't settled, since at a charge of +6, +5, +4, +2 and −2 the whole cell rearranged. Started from the same rearrangement, the perfect supercell gains nothing that matters in PBEsol, so the rearrangement is the defect's own, and reaches too far for this cell.", "The study goes on without counting those runs of the defect, so none of the numbers below is settled. That leaves no calculated state at a charge of −2, though one there may be stable. It may lie far lower, so any formation energy below may be far too high, and any charge beyond those that were calculated is a guess. As the Fermi level rises through the gap, the defect's charge goes from +3 to +2, then +1, then 0. (+3/+2) lies 1.43 eV above the valence-band top and 1.98 eV below the conduction-band bottom. (+2/+1) lies 1.79 eV above the valence-band top and 1.62 eV below the conduction-band bottom. (+1/0) lies 1.91 eV above the valence-band top and 1.50 eV below the conduction-band bottom. But one of the defect's orbitals is on the border between those that move with their band edge and those that don't, which leaves its donor level (between 1.04 and 1.50 eV below the conduction-band bottom) unsettled.", "At a charge of +3, with three unpaired electrons and 71% of the atoms' spin on three Cr, it has 2 O at 1.55 to 1.69 Å, and one Cr atom has moved 1.4 Å away from it. At a charge of +2, with four unpaired electrons and 65% of the atoms' spin on three Cr, it has 2 O at 1.55 to 1.69 Å, and one Cr atom has moved 1.4 Å away from it. At a charge of +1, with three unpaired electrons and 63% of the atoms' spin on four Cr, it has 3 O at 1.58 to 1.90 Å, and one Cr atom has moved 1.2 Å away from it. At a charge of 0, with four unpaired electrons and 52% of the atoms' spin on three Cr, it has 5 O at 1.69 to 2.01 Å, and 2 Cr atoms have moved 0.9 Å away from it.", "Formation energy, not settled: 3.05 eV with the Fermi level in mid-gap (−1.79 eV at the valence-band top and 3.34 eV at the conduction-band bottom), with a chemical potential, counted from the element at 0 K, of −6.74 eV for Cr, in equilibrium with solid Cr₅O₁₂ from the Materials Project. By these energies the crystal can't form from O₂ at 1000 K and 1 bar (−1.10 eV for O), so, of the growths that its competing phases allow, the one that needs the least of that gas is taken, whether or not it is the best. Where the energy is below zero, the defect would form until it had moved the Fermi level. These energies put the crystal 28 meV per atom above its competing phases of other formulas, which is within the functional's error, so it is taken as level with them, which narrows the chemical potentials' range or fixes them.", "At a charge of +1 the defect can capture a hole from the valence-band top, which frees 1.79 eV. Its luminescence isn't settled, since its levels aren't, so these numbers are only for information. The atoms then move, by 5.2 amu^½ Å in mass-weighted distance, and give 0.57 eV to phonons, so the emission peaks at 1.22 eV. By the forces that set off that motion, the phonons' mean energy is 39 meV, and so the Huang–Rhys factor is 15. That makes the band 0.35 eV wide at half its height in the cold, and 0.44 eV at 300 K. The two states' parabolas cross 0.64 eV up, which is the classical barrier to capture without light. Any error in HSE06's gap passes into these energies.", "At a charge of +6, +5, +4, +2, 0 and −2 at least one starting structure didn't settle, or rearranged the whole cell, and is left out. Where Cr has a partly filled d or f shell, its levels are less sure, since r²SCAN misplaces such a shell. The spin isn't settled, since with one unpaired electron the charge of +3 lies only about 0.02 eV higher than with three; and with two unpaired electrons the charge of +2 lies only about 0.09 eV higher than with four.", "These further numbers aren't settled. States at a charge of +6, +5, +4, +2 and −2 aren't counted, since the whole cell rearranged. If they are counted, then by r²SCAN+rVV10's own states, at +6, +5, +4, +3, +2, +1, 0, −1 and −2, (+6/+3) lies 0.07 eV above the valence-band top, the uncounted state at a charge of +5 misses being stable by 0.76 eV, the uncounted state at a charge of +4 misses being stable by 0.46 eV, the uncounted state at a charge of +2 misses being stable by 0.23 eV and the uncounted state at a charge of −2 misses being stable by 2.51 eV. A carrier in a wide orbital is counted from its band edge there, and moves with it from r²SCAN to HSE06. The energy of so spread an electron depends on the cell. At its one k-point, the perfect crystal's lowest empty level lies 0.01 eV above the conduction-band bottom."], "on_the_method": {"known_error": "This sort of defect wasn't checked systematically, but donors' levels deeper than 0.1 eV were 0.4 eV from measured ones on average, and anion vacancies' 0.6 eV; formation energies were 0.5 eV off for Schottky and Frenkel pairs, nearly all in halides, and a like calculation of neutral oxygen vacancies was 0.8 eV off."}}, "run_times": {"this_property": ["Our DFT code, r²SCAN single point, 2 runs (8 atoms): 6 s (90 k-points) and 12 s (384 k-points) on 4 vCPUs (AMD EPYC).", "Our DFT code, r²SCAN single point with band energies, 3 runs (8 atoms, 90 k-points): from 8 s (bands at 34 k-points) to 14 s (bands at 103 k-points) on 4 vCPUs (AMD EPYC), summing to 33 s.", "Our DFT code, HSE06 single point with band energies (8 atoms, 90 k-points, bands at 2 k-points): 33 s on 16 vCPUs (AMD EPYC).", "Our DFT code, r²SCAN single point with band energies (8 atoms, 180 k-points, bands at 4 k-points): 7 s on 4 vCPUs (AMD EPYC).", "Our DFT code, r²SCAN DFPT Γ-point phonons, permittivity and Born charges with their ground state (8 atoms, 144 k-points, further k-points of its own for the field's response): 13 s on 16 vCPUs (AMD EPYC).", "pydefect, finite-size charge corrections, 61 runs: 2 to 3 s each on 4 vCPUs, summing to 2.3 min.", "Its runs, timed or not, include those on the perfect crystal, and any on an element, but not those behind its hull of competing phases."]}}